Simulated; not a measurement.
{"material": "amorphous Si₉₃O₇ at 2.329 g/cm³", "family": "covalent amorphous films", "design": {"base": "Si", "second": "O", "second_percent": 7, "third": null, "third_percent": 0, "fourth": null, "fourth_percent": 0, "packing": 99}, "nominal_atomic_percent": {"O": 7.0, "Si": 93.0}, "method": "One cell of this glass, which learned potentials quenched from the melt and DFT then relaxed. One cell's values scatter about the glass's. Springs hindered gas molecules from forming while it was hot, and where there is Si they also hinder any O from bonding to C or H. The density is an input. So fast a quench leaves far more dangling bonds than a real film has, and the composition may really crystallise or unmix. VASP then calculated the cells in r²SCAN+rVV10 at one k-point, without spin. A cell counts as relaxed if no force is over 0.15 eV/Å. A learned potential proposes how the ions follow a strain or a field, and directions in which it slides are pinned. That can leave one cell's modulus a fifth too high. The moduli are Voigt's averages, an upper bound. Neighbours are counted within 0.4 Å of the sum of their covalent radii but not across four-membered rings, and their means are over the atoms other than hydrogen. The mean bond length averages each kind of bond's median, and leaves out bonds to hydrogen. The formation energy is from the elements' crystals and molecules, whose runs had their own cutoff and k-meshes, with no correction. The electrons' responses are plain r²SCAN's. The spectrum is of independent electrons on a finer mesh, with the empty bands raised by HSE06's shift. The index is at 633 nm, from ε∞ in a finite field, with that spectrum's dispersion. A defect's absorption can pull a cell's index below √ε∞.", "check_against_measurements": {"summary": "Against measurements on deposited films, at their measured densities, this method's mean error, and its root-mean-square error in a change, were: Young's modulus 15% high and 31% (9 cases, and 4 with no value); index 31% high and 76% (10 cases, and 7 with no value); dielectric constant κ 4% low and 23% (13 cases, and 1 with no value). Over amorphous materials of all sorts, they were 1% high and 2% for 50 bond lengths, and 1% high and 13% for 53 coordination numbers. The index did no better than predicting no change. No formation energy or thermal conductivity was compared.", "properties": {"Young's modulus": {"bar": "missed, with an error in a change of 31%, against a bar of 22% and 143% for predicting no change", "least_change_taken_as_resolved": "37%"}, "dielectric constant κ": {"bar": "missed, with an error in a change of 23%, against a bar of 15% and 40% for predicting no change", "least_change_taken_as_resolved": "27%"}, "mean bond length": {"bar": "missed, with an error in a change of 2.7% among films, against a bar of 2% and 22% for predicting no change", "least_change_taken_as_resolved": "4%"}, "mean coordination number": {"bar": "missed, with an error in a change of 13% (15% among films), against a bar of 10% and 69% for predicting no change", "least_change_taken_as_resolved": "17%"}}, "failed": {"refractive index": "an error in a change of 76%, against a bar of 3.5% and 18% for predicting no change"}}, "atoms_in_the_cell": {"O": 7, "Si": 93}, "density_g_per_cm3": 2.329, "youngs_modulus_gpa": 117.502, "mean_coordination": 3.86, "mean_bond_length_angstrom": 2.295, "formation_energy_ev_per_atom": -0.049, "pressure_gpa": 1.795, "bulk_modulus_gpa": 78.902, "shear_modulus_gpa": 46.933, "failures": [], "structure_from_the_learned_potential": {"cubic_cell_side_angstrom": 12.476, "positions_angstrom": {"O": [[0.538, 5.746, 10.857], [3.789, 1.871, 10.206], [2.357, 4.033, 10.246], [1.48, 5.016, 7.328], [6.114, 2.543, 9.399], [6.82, 4.817, 10.728], [2.287, 2.656, 8.077]], "Si": [[10.402, 5.131, 8.066], [2.414, 5.795, 4.288], [7.325, 3.569, 9.775], [10.669, 2.422, 2.204], [2.003, 1.732, 3.251], [10.668, 1.387, 8.303], [9.808, 11.195, 10.612], [7.132, 1.028, 5.97], [10.473, 1.45, 6.048], [6.204, 5.561, 2.86], [5.535, 5.954, 5.19], [3.054, 11.027, 8.017], [7.381, 1.119, 0.359], [5.206, 1.224, 9.76], [11.994, 2.932, 11.239], [11.919, 10.522, 9.681], [10.683, 11.7, 5.282], [3.551, 7.079, 10.537], [0.305, 6.98, 1.815], [0.201, 11.412, 1.168], [1.242, 4.401, 11.397], [9.396, 5.603, 0.591], [7.361, 12.051, 7.835], [1.617, 0.036, 6.808], [5.665, 0.006, 11.779], [4.662, 8.14, 5.413], [10.503, 7.174, 9.143], [8.352, 7.554, 10.046], [9.275, 6.226, 4.905], [1.17, 5.008, 2.542], [0.934, 6.048, 6.143], [3.698, 9.126, 1.911], [7.072, 7.866, 8.099], [7.471, 6.109, 6.498], [7.501, 6.033, 11.649], [0.962, 3.476, 7.507], [8.566, 2.218, 11.184], [4.828, 7.974, 8.843], [12.083, 3.077, 5.552], [9.974, 9.735, 6.335], [6.187, 10.191, 11.866], [11.827, 8.449, 3.339], [3.774, 6.29, 0.208], [6.021, 9.038, 1.455], [6.419, 9.662, 4.992], [5.272, 11.542, 4.209], [2.407, 2.502, 9.709], [8.054, 9.438, 3.141], [11.092, 7.283, 0.314], [8.81, 3.148, 3.438], [0.546, 11.369, 5.066], [10.166, 3.369, 0.085], [4.401, 9.342, 10.692], [8.34, 9.509, 11.243], [7.722, 9.886, 6.995], [10.727, 0.141, 1.784], [1.777, 12.07, 11.977], [11.595, 3.391, 9.0], [7.029, 2.018, 2.524], [1.028, 9.111, 4.8], [1.025, 8.201, 6.94], [1.616, 8.412, 10.772], [3.488, 2.427, 1.567], [2.876, 1.92, 5.462], [5.169, 3.397, 2.889], [9.322, 11.557, 3.394], [5.021, 12.263, 7.973], [5.95, 6.779, 0.853], [9.159, 12.049, 0.259], [3.327, 8.791, 7.284], [2.556, 4.409, 0.8], [9.775, 8.386, 4.405], [8.588, 2.773, 5.799], [4.829, 0.709, 5.843], [11.461, 8.96, 7.987], [11.319, 9.46, 1.28], [0.78, 1.12, 10.569], [3.764, 0.286, 0.617], [11.191, 5.242, 5.876], [2.971, 8.099, 3.871], [0.138, 3.098, 3.29], [8.548, 5.349, 2.843], [2.137, 7.995, 0.595], [8.881, 0.505, 9.476], [3.642, 11.349, 2.52], [0.032, 0.04, 8.627], [4.012, 4.107, 4.899], [7.283, 0.157, 3.819], [9.053, 9.835, 0.996], [12.151, 7.129, 10.764], [1.476, 11.969, 3.05], [8.278, 4.273, 7.66], [2.361, 10.537, 10.266]]}}, "structure_relaxed_by_dft": {"cubic_cell_side_angstrom": 12.476, "positions_angstrom": {"O": [[0.499, 5.754, 10.951], [3.82, 1.993, 10.23], [2.296, 4.079, 10.238], [1.516, 4.997, 7.346], [6.132, 2.557, 9.301], [6.785, 4.806, 10.661], [2.288, 2.627, 8.095]], "Si": [[10.437, 5.134, 8.073], [2.417, 5.8, 4.294], [7.342, 3.573, 9.721], [10.65, 2.42, 2.224], [1.993, 1.726, 3.243], [10.648, 1.396, 8.314], [9.883, 11.214, 10.636], [7.133, 1.044, 5.949], [10.483, 1.465, 6.061], [6.228, 5.614, 2.891], [5.563, 5.932, 5.22], [3.04, 11.015, 8.105], [7.393, 1.159, 0.341], [5.19, 1.287, 9.733], [11.975, 2.91, 11.248], [12.021, 10.57, 9.755], [10.737, 11.725, 5.336], [3.601, 6.991, 10.513], [0.213, 6.908, 1.846], [0.161, 11.388, 1.194], [1.194, 4.386, 11.426], [9.356, 5.619, 0.568], [7.334, 12.067, 7.825], [1.64, 0.058, 6.845], [5.655, 0.097, 11.733], [4.718, 8.139, 5.432], [10.508, 7.166, 9.145], [8.356, 7.542, 10.032], [9.342, 6.239, 4.918], [1.149, 4.979, 2.572], [0.961, 6.052, 6.181], [3.489, 9.16, 1.84], [7.106, 7.887, 8.08], [7.516, 6.118, 6.492], [7.464, 6.002, 11.599], [0.966, 3.463, 7.528], [8.57, 2.242, 11.152], [4.859, 7.924, 8.86], [12.109, 3.054, 5.582], [10.037, 9.794, 6.448], [6.319, 10.361, 11.543], [11.915, 8.47, 3.373], [3.71, 6.202, 0.213], [5.399, 8.904, 0.577], [6.47, 9.647, 4.918], [5.318, 11.538, 4.172], [2.399, 2.534, 9.736], [8.303, 9.443, 3.311], [11.025, 7.32, 0.324], [8.808, 3.188, 3.442], [0.602, 11.372, 5.097], [10.15, 3.364, 0.093], [4.381, 9.333, 10.75], [8.453, 9.488, 11.242], [7.742, 9.905, 6.973], [10.722, 0.15, 1.8], [1.739, 12.037, 12.0], [11.591, 3.382, 9.005], [7.04, 2.047, 2.51], [1.117, 9.125, 4.824], [1.047, 8.202, 6.976], [1.638, 8.311, 10.76], [3.499, 2.399, 1.572], [2.9, 1.877, 5.451], [5.166, 3.433, 2.883], [9.39, 11.58, 3.456], [4.986, 12.274, 7.996], [5.894, 6.66, 0.794], [9.137, 12.034, 0.286], [3.351, 8.806, 7.313], [2.507, 4.343, 0.82], [9.95, 8.395, 4.559], [8.592, 2.789, 5.792], [4.836, 0.668, 5.842], [11.508, 9.002, 8.076], [11.209, 9.473, 1.356], [0.786, 1.118, 10.596], [3.745, 0.269, 0.598], [11.232, 5.223, 5.88], [3.041, 8.079, 3.869], [0.128, 3.077, 3.317], [8.573, 5.399, 2.846], [2.016, 7.895, 0.614], [8.874, 0.477, 9.49], [3.657, 11.35, 2.502], [0.023, 0.086, 8.632], [4.012, 4.089, 4.905], [7.337, 0.176, 3.802], [8.896, 9.838, 1.065], [12.114, 7.137, 10.791], [1.483, 11.968, 3.055], [8.321, 4.285, 7.651], [2.186, 10.463, 10.3]]}}, "run_times": ["melt and quenches on learned NEPs in LAMMPS, and an anneal on PET-MAD-S 1.6, 6 runs (100 atoms): 3,128 to 3,494 s each on 4 vCPUs (AMD EPYC).", "r²SCAN+rVV10 relaxation in VASP, 6 runs (100 atoms): 666 to 2,629 s each on 16 vCPUs (AMD EPYC, Intel Xeon).", "r²SCAN response to a field in VASP, with no result: 218 s on 16 vCPUs (AMD EPYC).", "r²SCAN+rVV10 elastic constants in VASP, 6 runs (100 atoms): 1,421 to 2,400 s each on 16 vCPUs (AMD EPYC).", "HSE06 levels in VASP, 4 runs (100 atoms): 169 to 378 s each on 16 vCPUs (AMD EPYC, Intel Xeon).", "r²SCAN optical spectrum in VASP, 4 runs (100 atoms): 782 to 1,164 s each on 16 vCPUs (AMD EPYC, Intel Xeon).", "r²SCAN response to a field in VASP, 3 runs (100 atoms): 2,292 to 3,058 s each on 16 vCPUs (AMD EPYC).", "r²SCAN+rVV10 force constants in VASP, 3 runs (100 atoms): 1,026 to 1,409 s each on 16 vCPUs (AMD EPYC)."]}